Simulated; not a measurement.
{"formula": "PbTeO3", "space_group": "P4_1", "property": "second-order optical susceptibility", "method": {"name": "r²SCAN perturbation theory to third order, for the electrons at low frequency with the ions held", "program": "The DFT code, with our own scripts for the figures over directions", "known_error": "In our tests on 17 crystals with gaps over 1.5 eV in r²SCAN, a main entry was typically 15% from the one measured with infrared light and at worst 3 times it, in NaNO₂, and small entries were far rougher."}, "notes": ["The response has local fields but no excitons, and keeps r²SCAN's own gap, which is about 3.3 eV on its k-mesh, though a mesh can miss the band edges.", "d is half of χ⁽²⁾, in Voigt's notation with x, y and z along a, b and c. Symmetry, and Kleinman's at low frequency, gives the entries that aren't listed, and all change sign in the inverted crystal.", "A powder's d is Kurtz and Perry's root mean square over orientations, which ignores phase matching. The largest d is a size, without its sign.", "Miller's ratio is the powder's d over the cube of the mean linear susceptibility.", "Where a cation has a lone pair, as Pb, Bi and Sn can, r²SCAN can greatly overstate the polar distortion, as it did in PbTiO₃ and Sn₂P₂S₆.", "The tests that give the known error had no compound of Pb.", "The values leave out spin–orbit coupling.", "The remaining notes are on the crystal's structure and ground state.", "The gap in r²SCAN is typically 20 to 30% too narrow, by our tests.", "With spin–orbit coupling a gap in r²SCAN is usually too narrow, so it needn't be nearer the real one than the gap without."], "values": {"powder_d_pm_per_V": 1.03, "largest_d_with_pump_and_harmonic_polarised_alike_pm_per_V": 1.22, "light_polarised_for_that_d": "at θ = 52° from z, at any φ", "d_pm_per_V": {"d31": -0.97, "d33": -0.48}, "refractive_indices_for_light_polarised": {"across c": 2.236, "along c": 2.194}, "miller_ratio_pm_per_V": 0.017}, "measured": ["Measured on PbTeO3 (plumbotellurite, α, orthorhombic): refractive index 2.23 (at 589 nm)."], "structure": {"cell": {"a": 5.363, "c": 11.998}, "sites": [["Pb", "4a", 0.2442, 0.2441, 0], ["Te", "4a", 0.2497, 0.2562, 0.4913], ["O", "4a", 0.018, 0.6143, 0.3387], ["O", "4a", 0.0634, 0.8801, 0.9521], ["O", "4a", 0.1215, 0.4773, 0.5976]], "relaxed_in": "r²SCAN", "starting_structure": "a calculated one from the Materials Project"}, "ground_state": {"method": "r²SCAN", "program": "dft", "energy_above_hull_meV_per_atom": 0, "magnetic_order": "none"}, "run_times": {"this_property": ["r²SCAN DFPT Raman tensors and χ⁽²⁾ with their ground state (20 atoms, 18 k-points, 108-point k-mesh for the density and further k-points of its own for the field's response): 2.5 min on 16 vCPUs (AMD EPYC)."]}}